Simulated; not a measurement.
{"formula": "Cu3CdTi4O12", "space_group": "Im-3", "property": "relaxed structure and ground state", "method": {"name": "r²SCAN+D4", "program": "dft", "in_general": "The crystal is relaxed with density functional theory in a plane-wave PAW code, using r²SCAN+D4, with spin. That is r²SCAN, a meta-GGA functional, with the D4 correction for dispersion forces. DFT starts from a learned potential's guess (PET-MAD or PET-OMat) where that lies near the starting structure, and from the starting structure too where the guess goes far. A few collinear magnetic orders are tried wherever a moment survives, and the relaxation keeps the starting symmetry unless such an order lowers it. All this is at 0 K, for perfectly ordered crystals, without zero-point energy, spin–orbit coupling or a Hubbard U. D4 adds an attraction between pairs of atoms, whose strength goes by their elements, their numbers of neighbours and their estimated charges, and a term for triples. For many elements the pairs' strength can change abruptly with the number of neighbours, which put steps of up to 40 meV per atom in the energies of their measured crystals as we scaled the cells. Such steps turned up with Be, Na, Mg, K, Ca, Cr, Mn, Fe, Co, Ni, Rb, Sr, Tc, Ru, Pd, In, Sn, Cs, Ba, Eu, Re, Os, Tl and Pb, though seldom with some of them. Smaller ones, of up to about 7 meV per atom, also turned up with some of the other elements, most often Mo and W."}, "values": {"volume_Å3_per_atom": 10.0, "density_g_per_cm3": 5.7, "formation_energy_eV_per_atom": -2.381, "band_gap_eV": 1.22, "least_direct_gap_eV": 1.32, "magnetic_order": "antiferromagnetic", "net_spin_moment_μB_per_formula_unit": 0.0, "largest_atomic_spin_moment_μB": 0.64}, "structure": {"cell": {"a": 7.367}, "sites": [["Cu", "6b", 0, 0.5, 0.5], ["Cd", "2a", 0, 0, 0], ["Ti", "8c", 0.25, 0.25, 0.25], ["O", "24g", 0, 0.1783, 0.3047]], "relaxed_in": "r²SCAN+D4", "starting_structure": "a measured one from the Crystallography Open Database", "before_relaxation": {"space_group": "Im-3", "cell": {"a": 7.39}, "sites": [["Cu", "6b", 0, 0.5, 0.5], ["Cd", "2a", 0, 0, 0], ["Ti", "8c", 0.25, 0.25, 0.25], ["O", "24g", 0, 0.173, 0.306]]}}, "measured": ["Measured at an unlisted temperature: a = 7.390 Å (Izvestiya Akademii Nauk SSSR, Neorganicheskie Materialy 27, 1991, 1991; COD 1536897). The relaxed volume is 0.9% smaller. In the measured cell, the relaxed fractional coordinates put every atom within 0.04 Å of its measured place."], "notes_on_the_results": {"notes": ["Relaxed Cu₃CdTi₄O₁₂: space group Im-3, 20 atoms in the primitive cell, 10.00 Å³ per atom, 5.70 g/cm³", "Neighbours: Cu has 8 O (4 at 1.95 and 4 at 2.77 Å) [CuO₄ square, angles 85 to 95°; 4 more O at 3.26 Å]. Cd has 12 O at 2.60 Å [CdO₁₂ icosahedron]. Ti has 6 O at 1.96 Å [TiO₆ octahedron]. O has 2 Cu at 1.95 and 2.77 Å, 2 Ti at 1.96 Å and 1 Cd at 2.60 Å. The shortest Cu–Ti distance is 3.19 Å, Cd–Ti 3.19 Å, Cu–Cu 3.68 Å, Cu–Cd 3.68 Å and Ti–Ti 3.68 Å.", "Formation energy: −2.381 eV per atom, from fcc Cu (space group Fm-3m), hcp Cd (space group P6_3/mmc), ω-Ti (space group P6/mmm; r²SCAN+D4 puts this form 18 meV per atom lower than hcp Ti) and O₂ molecules.", "Magnetism: antiferromagnetic, with no net moment. Spins are opposed in all of the Cu–Cu pairs at 3.68 Å and in none at 5.21 Å. The spins form alternating (111) layers, 2.1 Å apart. The moments within atomic spheres, whose radii are about 0.4 of each atom's shortest bond and so grow with it, are Cu ±0.64, O ±0.07 μB.", "This is the lowest state found from five collinear starts. On the structure relaxed from parallel spins, rougher runs with fewer k-points give the states these energies in meV per Cu, by the share of Cu–Cu pairs that are opposed: this order (all at 3.68 Å), −7.0; 1/3 at 3.68 Å, −5.0; parallel, 0; 2/3 at 3.68 Å, +3.8. With the full k-points, and relaxed only where that promised a gain, this state lies 6.9 meV per Cu below parallel spins. This order promised next to none, so its structure is the one to which the parallel start relaxed. The list leaves out the state without moments, which lies at +321.", "Band gap (r²SCAN+D4): 1.22 eV, indirect. The least direct gap is 1.32 eV. That is in the zone of the magnetic cell, which is twice as large as the crystal's primitive cell and folds its bands."]}, "run_times": {"this_calculation": ["r²SCAN+D4 single point, 6 runs: from 10 s (20 atoms, 4×4×4 k-mesh, light settings) to 35 s (40 atoms, 32 k-points, spin-polarised, light settings) on 4 vCPUs (Intel Xeon), summing to 2.1 min.", "r²SCAN+D4 single point, 2 runs (40 atoms, spin-polarised): 12 s (108 k-points) and 17 s (32 k-points, light settings) on 16 vCPUs.", "r²SCAN+D4 relaxation (20 atoms, 5×5×5 k-mesh, spin-polarised, 4 steps): 6 s on 16 vCPUs (AMD EPYC).", "r²SCAN+D4 single point with band energies, 2 runs (40 atoms, 108 k-points, spin-polarised): 20 s (bands at 17 k-points) and 24 s (bands at 10 k-points) on 16 vCPUs.", "Together these used 29 vCPU-minutes."]}}